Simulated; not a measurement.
{"series": "Capture at the levels of Ca_Ga–F_i in wurtzite GaN", "what_changes": "the charge", "about": "These values are gathered from the members' own records, and the series may have further members that aren't given here. A pair of members is compared in the methods that have both. The methods disagree on it if two put it in opposite orders, each by more than any stated margin, and it's otherwise too close to tell if one is within that margin. Signs are counted likewise. A percentage is null where the mean size is within the margin. Agreement between methods doesn't show that they're right.", "quantities": [{"quantity": "the level above the valence band, in eV", "methods_and_checks": ["DFT, in supercells of 120 to 224 sites, with the screened hybrid HSE06, r²SCAN with 1/ε∞ of exact exchange (DD-r²SCAN), the middle-range hybrid HISS and plain r²SCAN. Each has its own band edges and its own curves, along the line between the two charges' minima. A small v is a vacancy. HSE06's levels passed their lab check, missing 55 measured ones, mostly in Si, Ge and GaN, by 0.13 eV on average (10% of the gap), while HISS's and r²SCAN's failed it. HSE06's differences within a host missed by 0.14 eV, nearly their own mean size, its only three in oxides were about 0.4 eV too shallow, and no gate oxide or silicon nitride was checked."], "members": [{"member": "(+1/0)", "note": "Its own record has further notes. In Ca_Ga–F_i(+1), Ca has left its site. It's outside the gap in r²SCAN. The search for starts, in HSE06 or r²SCAN, met a state well under its own lowest Ca_Ga–F_i(+1), at this charge or another, in which the host had rearranged further or another defect had formed. That state wasn't taken as a start.", "HSE06": 0.38, "HISS": 0.61, "r²SCAN": -0.39}, {"member": "(0/-1)", "note": "Its own record has further notes.", "DD-r²SCAN": 1.13, "HISS": 1.25, "r²SCAN": 0.38}, {"member": "(-1/-2)", "note": "Its own record has further notes.", "HSE06": 1.35, "DD-r²SCAN": 1.63, "HISS": 1.75, "r²SCAN": 0.89}]}, {"quantity": "the mean of the two charges' relaxation energies, in eV", "methods_and_checks": ["DFT, in supercells of 120 to 224 sites, with the screened hybrid HSE06, r²SCAN with 1/ε∞ of exact exchange (DD-r²SCAN), the middle-range hybrid HISS and plain r²SCAN. Each has its own band edges and its own curves, along the line between the two charges' minima. A small v is a vacancy. These missed their lab check: 20 in HSE06, mostly in GaN, were too large by 0.17 eV on average (53% of their mean), as an offset and not a factor, though changes within a host were good to 28%."], "members": [{"member": "(+1/0)", "note": "Its own record has further notes. In Ca_Ga–F_i(+1), Ca has left its site. HSE06's, DD-r²SCAN's and HISS's rest on an extended curve.", "HSE06": 2.51, "DD-r²SCAN": 2.34, "HISS": 2.79}, {"member": "(0/-1)", "note": "Its own record has further notes. r²SCAN's rests on an extended curve.", "HSE06": 0.72, "DD-r²SCAN": 0.78, "HISS": 0.89, "r²SCAN": 0.49}, {"member": "(-1/-2)", "note": "Its own record has further notes.", "HSE06": 0.74, "DD-r²SCAN": 0.78, "HISS": 0.88, "r²SCAN": 0.53}], "agreement": {"margin": 0.03, "all methods": {"on_each_member's_sign": {"agree": 3, "disagree": 0}, "on_each_pair's_order": {"disagree": 0}}, "DD-r²SCAN against HSE06": {"on_each_member's_sign": {"agree": 3, "disagree": 0}, "on_each_pair's_order": {"disagree": 0}, "mean_difference": -0.0233, "mean_absolute_difference_as_percent_of_the_mean_size": 6.8, "mean_absolute_difference_in_changes_between_members_as_percent_of_their_mean_size": 12.8}, "HISS against HSE06": {"on_each_member's_sign": {"agree": 3, "disagree": 0}, "on_each_pair's_order": {"disagree": 0}, "mean_difference": 0.197, "mean_absolute_difference_as_percent_of_the_mean_size": 14.9, "mean_absolute_difference_in_changes_between_members_as_percent_of_their_mean_size": 7.8}, "r²SCAN against HSE06": {"on_each_member's_sign": {"disagree": 0}, "on_each_pair's_order": {"agree": 0, "disagree": 0}, "mean_difference": -0.22, "mean_absolute_difference_as_percent_of_the_mean_size": 30.1, "mean_absolute_difference_in_changes_between_members_as_percent_of_their_mean_size": null}}}, {"quantity": "the classical barrier to capturing an electron, in eV, where the level is in the gap and the curves give one under 2.5", "methods_and_checks": ["DFT, in supercells of 120 to 224 sites, with the screened hybrid HSE06, r²SCAN with 1/ε∞ of exact exchange (DD-r²SCAN), the middle-range hybrid HISS and plain r²SCAN. Each has its own band edges and its own curves, along the line between the two charges' minima. A small v is a vacancy. These missed their lab check: half of 16 in HSE06 were 0.12 to 2.3 eV where the measured activation energy is under 0.09, so a high one doesn't show that the real capture is slow."], "members": [{"member": "(+1/0)", "note": "Its own record has further notes. In Ca_Ga–F_i(+1), Ca has left its site. HSE06's rests on an extended curve."}, {"member": "(0/-1)", "note": "Its own record has further notes. HSE06's, DD-r²SCAN's and HISS's rest on an extended curve."}, {"member": "(-1/-2)", "note": "Its own record has further notes."}]}, {"quantity": "the classical barrier to capturing a hole, in eV, where the level is in the gap and the curves give one under 2.5", "methods_and_checks": ["DFT, in supercells of 120 to 224 sites, with the screened hybrid HSE06, r²SCAN with 1/ε∞ of exact exchange (DD-r²SCAN), the middle-range hybrid HISS and plain r²SCAN. Each has its own band edges and its own curves, along the line between the two charges' minima. A small v is a vacancy. These missed their lab check: half of 16 in HSE06 were 0.12 to 2.3 eV where the measured activation energy is under 0.09, so a high one doesn't show that the real capture is slow."], "members": [{"member": "(+1/0)", "note": "Its own record has further notes. In Ca_Ga–F_i(+1), Ca has left its site. HSE06's is not found, as too few points count.", "DD-r²SCAN": 0.0}, {"member": "(0/-1)", "note": "Its own record has further notes. HSE06's, DD-r²SCAN's, HISS's and r²SCAN's rest on an extended curve.", "HSE06": 0.02, "DD-r²SCAN": 0.08, "HISS": 0.06, "r²SCAN": 0.0}, {"member": "(-1/-2)", "note": "Its own record has further notes. HSE06's is 0.1 to 0.6, by where the extension begins. HISS's rests on an extended curve. In HSE06 the range of the hole's barrier includes an extension from a point at which two orbitals seem to mix, which tends to be too high."}]}]}